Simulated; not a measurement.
{"formula": "Cu3InO6", "space_group": "Cmmm", "property": "vacancy", "of": {"defect": "Cu vacancy", "site": ["Cu", "2a", 0, 0, 0], "charge": 0}, "method": {"name": "r²SCAN supercell, relaxed in a fixed cell", "program": "dft", "known_error": "In 25 pure metals the vacancy's energy was 0.3 eV from the measured one on average and up to 1.1 eV off, and five vacancies other than O's in compounds with a gap were 0.2 to 1.1 eV too low; no alloy or metallic compound was checked, and of magnetic compounds only two oxides, whose O vacancies were 0.3 and 0.9 eV too high."}, "notes": ["It is in an antiferromagnetic supercell of 120 atoms that repeats every 11.5 Å.", "In the compound the chemical potential of Cu is at most its element's, and wherever it is lower, the vacancy costs less by as much.", "Only the neutral defect was calculated, though in a crystal with a gap a charged one may cost less.", "An element's sites are numbered in the order in which the structure lists them.", "The remaining notes are on the crystal's structure and ground state.", "r²SCAN can choose the wrong magnetic order, or give one to a crystal that really has none."], "caution": "The crystal's structure or ground state is in some doubt; see the notes after the results.", "values": {"formation_energy_with_its_atom_put_in_its_element_eV": 3.53, "the_same_with_no_atom_moved_eV": 5.68, "element_as": "fcc Cu (space group Fm-3m)", "change_of_net_moment_muB": 1.0}, "structure": {"cell": {"a": 6.859, "b": 9.628, "c": 3.141}, "sites": [["Cu", "2a", 0, 0, 0], ["Cu", "4f", 0.25, 0.25, 0.5], ["In", "2b", 0.5, 0, 0], ["O", "4j", 0, 0.3475, 0.5], ["O", "8p", 0.1938, 0.1276, 0]], "relaxed_in": "r²SCAN", "starting_structure": "a calculated one from the Alexandria database"}, "ground_state": {"method": "r²SCAN", "program": "dft", "energy_above_hull_meV_per_atom": 40, "magnetic_order": "antiferromagnetic"}, "notes_on_the_results": {"notes": ["Of the sites that DFT relaxed, the cheapest is Cu1.", "Relaxing moves the nearest atoms: 4 O by 0.06 to 0.96 Å inwards. The distances that shorten by 0.4 Å or more, to under 3.6 Å, are 2 O–O from 2.46 to 1.30 Å, 1 O–O from 3.62 to 1.71 Å, 4 Cu–O from 3.98 to 3.01 Å, 4 O–O from 3.76 to 3.31 Å and 4 O–O from 3.99 to 3.41 Å.", "The crystal's gap in r²SCAN is 0.46 eV, and the vacancy leaves 1.0 electrons in it, about 0.2 eV above the valence band, and 1.0 empty states in it, about 0.3 eV above the valence band.", "A learned potential (PET-OMat) gave DFT its first guess. It also pushed the atoms around this vacancy to look for other minima, and the lowest that it reached in that way led DFT to the form that counts. Such a search can miss a still lower one. Three further starting structures for DFT, on one of the sites, had a new bond between two of the vacancy's anions. Those gave no clearly lower form. Also relaxed: Cu1 from a starting structure with bonded anions, 0.43 eV higher (its largest move is O's 0.70 Å and its shortest new contact is O–O at 1.28 Å); Cu1 from a starting structure with bonded anions, 0.76 eV higher (its largest move is O's 0.67 Å and its shortest new contact is O–O at 1.24 Å); Cu1 from a starting structure with bonded anions, 1.67 eV higher (its largest move is O's 1.25 Å and its shortest new contact is O–O at 1.25 Å); Cu1 from the undistorted crystal, 1.94 eV higher. A further site was relaxed only with that potential, which can't rule out Cu2.", "The remaining notes are on the crystal's structure and ground state.", "Without a U, the gap in r²SCAN of a compound with moments on an open d shell can be several times too narrow."]}, "run_times": {"this_property": ["The learned potential PET-OMat, relaxations of a supercell with a vacancy (119 atoms, 2 defect positions): 1.8 min on 16 vCPUs (AMD EPYC).", "r²SCAN relaxation in a fixed cell, 6 runs (8 k-points, spin-polarised): from 81 s (119 atoms, 6 steps) to 7.3 min (119 atoms, 16 steps) on 16 vCPUs (AMD EPYC), summing to 21 min.", "r²SCAN single point, 6 runs (119 atoms, spin-polarised): from 59 s (8 k-points) to 4.2 min (36 k-points) on 16 vCPUs (AMD EPYC), summing to 11 min.", "r²SCAN single point, 2 runs (20 atoms, spin-polarised): 34 s (48 k-points) and 76 s (6×6×6 k-mesh) on 4 vCPUs (Intel Xeon Platinum 8259CL).", "Together these used 9.0 vCPU-hours.", "Its runs, timed or not, include those on the perfect crystal, but not any shared ones behind its element's energy."]}}